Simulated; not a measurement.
{"material": "CuZn(110) on Sr₂TiO₄(001) (K₂NiF₄ structure)", "family": "metal films on oxides and halides", "design": {"metal": "CuZn(110)", "substrate": "Sr2TiO4(001)"}, "interface": "CuZn(110) on Sr₂TiO₄(001) (K₂NiF₄ structure)", "metal_structure": "caesium chloride", "model": "A clean film on a clean face, at 0 K. It is strained to a common cell with at least six of its atoms to a layer, and never to a smaller one or a multiple of that, even where the two lattices match, so it usually meets the face at many different sites. The work of adhesion is the work to part them, or twice the metal's surface energy if that is less. The contact angle follows from it by the Young–Dupré equation.", "method": "r²SCAN+rVV10 with PAW at 450 eV, in the DFT code. The learned potential PET-MAD searched for the face's reconstruction and the film's placing, and DFT relaxed the lowest that it found, with the ceramic's lower half held and the film's outer layers rigid. There is no dipole correction. Each material's crystal and surface energy, and an insulator's band edges, were calculated once beforehand, and aren't among this design's timed runs.", "check_against_measurements": {"summary": "The work of adhesion was compared with published wetting, mostly read at second hand (Harding 1970, Ogino 1973, Li 1992, Gladkikh 2015, and others). Nearly all is of liquid drops, whose works were divided by 0.78, the median ratio of the liquids' measured tensions to the calculated surface energies. On 46 pairs, changes were 0.73 J/m² off, against 0.84 for predicting none, but changes of substrate alone were no better than predicting none, and Fe, Co and Ni on silica came out about 1 J/m² too low. So the least change is supported only for a change of metal. A single contact angle, fitted to all pairs, does better, at 0.60. Pairs that reacted in the laboratory were left out, though some are allowed here, such as Ti on MgO. The angle was not scored, and the height and the barrier are unchecked. Three pairs that were found later, on Y₂O₃ and BaTiO₃, were missed by 0.4 to 0.6 J/m², and leave those figures nearly as they are. Only 16 of the listed crystals were compared, so the rest are unchecked, as are films of Sb, Bi and compounds.", "properties": {"work of adhesion": {"bar": "missed, with an error in a change of 0.73 J/m² where at most 0.45 was allowed, and 73% of signs right where 80% were needed", "least_change_taken_as_resolved": "0.8 J/m²"}}, "failed": {"a work of adhesion's change between two substrates": "an error in a change of 0.68 J/m², against a bar of 0.45 and 0.60 for predicting no change"}}, "known_limit": "The work to part is the strained film's, while the metal's surface energy is the unstrained one. The contact angle, the cap on the work of adhesion and any interface energy therefore mix the two, and may be biased where the strain changes the film's area by over 5%, as it does in this cell. The size of that bias wasn't calculated.", "warnings": ["There is no Hubbard U, and no spin unless the metal is a magnet, so electrons that pass to the oxide's cations are poorly described.", "The film is perfectly ordered, and none of its elements is let gather at a face. Its contact angle is only formal."], "work_of_adhesion_J_per_m2": 0.89, "work_to_part_J_per_m2": 0.89, "work_to_part_before_sides_relax_J_per_m2": 1.18, "work_to_part_by_PET_MAD_J_per_m2": 0.62, "contact_angle_degrees": 117, "metal_surface_energy_J_per_m2": 1.61, "ceramic_surface_energy_mean_of_both_faces_J_per_m2": 0.91, "first_layer_above_highest_ceramic_atom_angstrom": 2.81, "first_layer_to_nearest_ceramic_atom": {"Cu–O": {"least_angstrom": 3.63, "mean_angstrom": 3.64}, "Cu–Sr": {"least_angstrom": 3.6, "mean_angstrom": 3.61}, "Cu–Ti": {"least_angstrom": 5.36, "mean_angstrom": 5.37}, "Zn–O": {"least_angstrom": 1.93, "mean_angstrom": 3.16}, "Zn–Sr": {"least_angstrom": 3.25, "mean_angstrom": 3.43}, "Zn–Ti": {"least_angstrom": 4.19, "mean_angstrom": 5.07}}, "in_the_top_angstrom_of_a_cell_of_the_bare_face": "1 O and 1 Sr", "area_angstrom2": 45.0, "film_principal_strains": [-0.0, -0.0572], "angle_as_laid_between_film_shortest_in_plane_bond_and_face_shortest_repeat_degrees": 11.3, "k_mesh": [5, 3, 1], "electron_barrier_with_HSE06_edges_eV": 1.41, "ceramic_HSE06_gap_on_its_mesh_eV": 3.54, "barrier_range_over_the_middle_atoms_eV": 0.87, "barrier_definition": "The bulk's HSE06 conduction edge, lined up on the electrostatic potential at the slab's middle atoms, less the slab's r²SCAN+rVV10 Fermi level. The range is the span of those atoms' line-ups. That span is between single sites of a thin, relaxed slab, and isn't the mean's error. In 173 test designs the innermost atoms alone moved the mean by at most about 0.25 eV.", "bulk_HSE06_and_r2SCAN_edges_seconds_on_16_CPUs": 85, "crystals": ["Sr₂TiO₄ is indexed in I4/mmm, with a = 3.875 Å, c = 12.558 Å, as DFT relaxed it. It started from the Crystallography Open Database's entry 1517788, which PET-MAD relaxed first.", "CuZn is indexed in Pm-3m, with a = 2.906 Å, as DFT relaxed it. It started from the Crystallography Open Database's entry 9008814, which PET-MAD relaxed first."], "structure_relaxed_by_PET_MAD": {"cell_angstrom": [[3.875, 3.875, 0.0], [-7.75, 3.875, 0.0], [0.0, 0.0, 30.753]], "elements": ["O", "O", "O", "Sr", "Sr", "Sr", "Ti", "Ti", "Ti", "O", "O", "O", "O", "O", "O", "Sr", "Sr", "Sr", "O", "O", "O", "O", "O", "O", "Sr", "Sr", "Sr", "Ti", "Ti", "Ti", "O", "O", "O", "O", "O", "O", "Sr", "Sr", "Sr", "O", "O", "O", "Zn", "Zn", "Zn", "Zn", "Cu", "Cu", "Cu", "Cu", "Zn", "Zn", "Zn", "Zn", "Cu", "Cu", "Cu", "Cu", "Zn", "Zn", "Zn", "Zn", "Cu", "Cu", "Cu", "Cu", "Zn", "Zn", "Zn", "Zn", "Cu", "Cu", "Cu", "Cu"], "positions_angstrom": [[-3.874, 3.878, 5.5], [0.001, 0.003, 5.5], [0.001, 3.878, 5.5], [-1.941, 5.809, 5.659], [-5.816, 5.809, 5.659], [-1.941, 1.934, 5.659], [-3.876, 3.873, 7.447], [-3.876, 7.748, 7.447], [-0.001, 3.873, 7.447], [-1.939, 3.872, 7.456], [-5.814, 3.872, 7.456], [1.936, 3.872, 7.456], [-3.879, 5.811, 7.457], [-0.004, 1.936, 7.457], [-0.004, 5.811, 7.457], [-1.938, 5.812, 9.307], [1.938, 1.938, 9.307], [-1.938, 1.938, 9.307], [-3.875, 3.875, 9.466], [0.0, 0.0, 9.466], [-0.0, 3.875, 9.466], [-1.971, 5.847, 11.78], [1.944, 1.931, 11.836], [-1.89, 1.89, 11.781], [-3.851, 3.848, 11.955], [0.003, -0.006, 11.955], [-0.02, 3.892, 11.954], [-1.931, 5.801, 13.831], [1.94, 1.931, 13.745], [-1.939, 1.933, 13.83], [-3.888, 5.808, 13.847], [0.026, 1.928, 13.846], [0.006, 5.805, 13.742], [-1.932, 3.868, 13.74], [-5.809, 3.887, 13.846], [1.947, 3.849, 13.849], [-3.858, 3.851, 15.676], [0.004, -0.008, 15.652], [-0.011, 3.877, 15.676], [-1.886, 5.764, 15.708], [-5.807, 5.804, 15.932], [-1.972, 1.979, 15.707], [-3.871, 7.722, 18.939], [-6.741, 10.595, 18.849], [-1.929, 9.67, 17.872], [-8.748, 8.728, 18.849], [-3.495, 5.283, 18.934], [-6.311, 8.1, 18.936], [-1.43, 7.355, 18.933], [-4.242, 10.164, 18.934], [-2.397, 6.251, 21.015], [-5.283, 9.137, 21.015], [-0.444, 8.172, 21.094], [-7.235, 7.212, 21.096], [-4.835, 6.698, 21.035], [-7.714, 9.628, 21.064], [-2.844, 8.688, 21.033], [-5.776, 11.568, 21.064], [-3.827, 7.679, 23.198], [-6.733, 10.585, 23.198], [-1.89, 9.616, 23.198], [-8.671, 8.648, 23.198], [-3.343, 5.257, 23.198], [-6.249, 8.163, 23.198], [-1.405, 7.194, 23.198], [-4.311, 10.101, 23.198], [-2.374, 6.226, 25.253], [-5.28, 9.132, 25.253], [-0.436, 8.163, 25.253], [-7.218, 7.194, 25.253], [-4.796, 6.71, 25.253], [-7.702, 9.616, 25.253], [-2.858, 8.648, 25.253], [-5.764, 11.554, 25.253]]}, "structure_relaxed_by_DFT": {"cell_angstrom": [[3.875, 3.875, 0.0], [-7.75, 3.875, 0.0], [0.0, 0.0, 30.753]], "elements": ["O", "O", "O", "Sr", "Sr", "Sr", "Ti", "Ti", "Ti", "O", "O", "O", "O", "O", "O", "Sr", "Sr", "Sr", "O", "O", "O", "O", "O", "O", "Sr", "Sr", "Sr", "Ti", "Ti", "Ti", "O", "O", "O", "O", "O", "O", "Sr", "Sr", "Sr", "O", "O", "O", "Zn", "Zn", "Zn", "Zn", "Cu", "Cu", "Cu", "Cu", "Zn", "Zn", "Zn", "Zn", "Cu", "Cu", "Cu", "Cu", "Zn", "Zn", "Zn", "Zn", "Cu", "Cu", "Cu", "Cu", "Zn", "Zn", "Zn", "Zn", "Cu", "Cu", "Cu", "Cu"], "positions_angstrom": [[-3.874, 3.878, 5.5], [0.001, 0.003, 5.5], [0.001, 3.878, 5.5], [-1.941, 5.809, 5.659], [-5.816, 5.809, 5.659], [-1.941, 1.934, 5.659], [-3.876, 3.873, 7.447], [-3.876, 7.748, 7.447], [-0.001, 3.873, 7.447], [-1.939, 3.872, 7.456], [-5.814, 3.872, 7.456], [1.936, 3.872, 7.456], [-3.879, 5.811, 7.457], [-0.004, 1.936, 7.457], [-0.004, 5.811, 7.457], [-1.938, 5.812, 9.307], [1.938, 1.938, 9.307], [-1.938, 1.938, 9.307], [-3.875, 3.875, 9.466], [0.0, 0.0, 9.466], [0.0, 3.875, 9.466], [-1.974, 5.846, 11.767], [1.937, 1.936, 11.797], [-1.9, 1.898, 11.768], [-3.845, 3.844, 11.929], [0.0, -0.002, 11.928], [-0.028, 3.901, 11.93], [-1.932, 5.805, 13.81], [1.938, 1.934, 13.683], [-1.941, 1.939, 13.81], [-3.897, 5.812, 13.818], [0.023, 1.932, 13.82], [0.001, 5.81, 13.73], [-1.937, 3.872, 13.73], [-5.814, 3.895, 13.817], [1.94, 3.849, 13.82], [-3.868, 3.866, 15.634], [0.001, -0.004, 15.612], [-0.005, 3.878, 15.636], [-1.904, 5.776, 15.69], [-5.811, 5.805, 15.947], [-1.972, 1.969, 15.692], [-3.872, 7.727, 18.867], [-6.744, 10.601, 18.797], [-1.935, 9.672, 17.878], [-8.749, 8.73, 18.803], [-3.491, 5.286, 18.926], [-6.315, 8.111, 18.93], [-1.43, 7.348, 18.923], [-4.255, 10.168, 18.929], [-2.404, 6.259, 20.974], [-5.283, 9.139, 20.979], [-0.444, 8.174, 21.061], [-7.244, 7.222, 21.063], [-4.85, 6.695, 20.939], [-7.718, 9.636, 20.982], [-2.84, 8.704, 20.94], [-5.782, 11.573, 20.984], [-3.824, 7.679, 23.115], [-6.731, 10.586, 23.115], [-1.887, 9.617, 23.115], [-8.668, 8.648, 23.115], [-3.34, 5.257, 23.115], [-6.246, 8.164, 23.115], [-1.403, 7.195, 23.115], [-4.309, 10.101, 23.115], [-2.371, 6.226, 25.17], [-5.278, 9.132, 25.17], [-0.434, 8.164, 25.17], [-7.215, 7.195, 25.17], [-4.793, 6.71, 25.17], [-7.7, 9.617, 25.17], [-2.856, 8.648, 25.17], [-5.762, 11.554, 25.17]]}, "notes_on_the_results": {"warnings": ["The ceramic's highest atom, from which the height is taken, is one O that stands 0.22 Å higher than the top of the bare face. It needn't have risen alone."]}, "run_times": ["search of a film's placings with PET-MAD (74 atoms): 47 s on 16 vCPUs (AMD EPYC).", "r²SCAN+rVV10 relaxation of a slab, 5 runs (32 to 74 atoms): 42 to 234 s each on 16 vCPUs (AMD EPYC).", "r²SCAN+rVV10 levels of a slab (74 atoms): 83 s on 16 vCPUs (Intel Xeon)."]}